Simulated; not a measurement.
{"subject": "A step of wet etching: the Si–O bond of Si(OH)₃–OB(OH)₃⁻, attacked in water by HF₂⁻ with NH₄⁺, with 3 further water molecules", "context": "The cluster is a free molecule that stands for one site of borosilicate glass, with no lattice to hold it. The etchant is met in buffered HF. Clusters and etchants are crossed systematically, so this needn't be a workable etch, and one step's rate isn't a film's etch rate.", "cluster_smiles": "O[B-](O)(O)[O:2][Si:1](O)(O)O", "etchant_smiles": "[F-:3].F.[NH4+]", "numbered_atoms": "1 is the centre, 2 leaves it, and 3 or an atom like it attacks. Protons on N, O, S and halogens are free to move, so the names are of the starting forms.", "total_charge": -1, "method": {"search": "A learned potential (OrbMol-v2), with a correction for the solvent that we fitted to DFT, searched at random for the complexes, intermediates and saddles, with protons passing directly or by way of the other molecules. It kept only paths on which the named etchant breaks the named bond, though a water may bind the centre too, and which leave the cluster's other bonds whole. So an attack by another of the molecules, on another bond or on a capping group may be faster. Most of that search ran on a quicker network that we taught to copy the potential, which then refined the lowest. All structures are closed shells, so no path by way of radicals, or of the solid's own electrons and holes, was searched.", "structures_and_vibrations": "B3LYP-D4 in PySCF, in a C-PCM continuum of water with SMD's radii (but at least 2 Å for metals), then converged the lowest candidates, followed each saddle downhill to both its ends by relaxations in short steps, and gave the vibrations, by differences of its forces. Its basis is def2-SVP on H to F, and def2-TZVP on heavier atoms without the main groups' f functions, with diffuse functions on N, chalcogens and halogens. Every structure, vibration and energy here is from DFT or beyond. ", "energies": "Final energies are single points by PySCF, in the def2-TZVPD basis with density fitting, in SMD's continuum of water at 25 °C, with SMD18's radii for Br and I and at least 2 Å for each metal. Elements past Kr have def2's scalar-relativistic core potentials, and there is no other relativity, no spin–orbit coupling and no counterpoise correction. The second continuum is C-PCM, with 1.2 times the van der Waals radii (1.32 Å for H, and at least 2.4 Å for metals) and no surface tensions. The values in a vacuum are on the same structures. There most ions with two or more negative charges don't bind their last electrons, which only the basis holds in. CCSD(T) is a composite estimate of its basis limit in a vacuum, with ωB97M-V's solvation energy added: Hartree–Fock in quadruple zeta, MP2's correlation extrapolated from triple and quadruple zeta (both by PySCF), and Psi4's DLPNO-CCSD(T) less its local MP2 in triple zeta, with its normal cut-offs, but for a tight one on pairs and looser ones on triples. The bases are jun-cc-pV(n+d)Z for H, B to F and Al to Cl, cc-pwCVnZ for the d block, and aug-cc-pwCVnZ less its highest diffuse shell for the heavier p block, with core potentials from Cu on. The d block's outer cores and the heavier p block's d shells are correlated, and other cores are frozen. On 14 small reactions of ours, the local approximation was 0.014 eV (0.6% of their mean size) from canonical CCSD(T) on average, and at most 0.04 eV (3%), and bound every complex a little too weakly.", "charges_and_bond_orders": "Charges, Wiberg's bond orders (both in intrinsic atomic orbitals) and frontier levels are ωB97M-V's in SMD. Atoms are numbered by their lines in that point's own structure, and angles are in degrees.", "free_energies": "A free energy adds to each method's energy the zero-point and thermal terms of a rigid rotor and harmonic oscillator, with Grimme's free-rotor entropy for soft modes, at 1 mol/L. Each state is the lowest arrangement that was found for it, with no symmetry number or entropy of conformers, so values are for one bond. Changes of conformer and of hydrogen bonds, the moves of protons away from an intermediate's centre or within the reactants' and products' complexes, and a metal's uptake of water are all taken to be fast.", "barriers_and_rates": "The barrier is the largest rise in free energy along the path, from the separate reactants, their complex, or any intermediate that is reached before that rise's top. B3LYP-D4, with estimated thermal terms, judges which minima off the path are so reached. But where such a minimum seemed deep enough to raise the barrier, and its way in lay within about 30 kJ/mol of that top, ωB97M-V at 25 °C settles it for all methods. Every method's barrier is along the path that is lowest by ωB97M-V, which needn't be its own lowest. Rates are Eyring's, with no tunnelling or recrossing. The continuum is that of pure water at 25 °C at every temperature, which is a rough stand-in for a hot or concentrated bath, and its own entropy is counted in the energy. Bringing molecules together costs a gas's entropy here, so a barrier from the separate reactants probably grows too fast with temperature, by roughly 15 kJ/mol in 100 K, and these rates give no reliable activation energy."}, "known_errors": "These calculations missed their check against measurements, in every method. On 31 measured rates of molecules in water, ωB97M-V's barriers are 13 kJ/mol (17%) off on average, which is over a hundredfold in rate. It orders 49 of 53 clearly different pairs of molecules' rates rightly, but its differences are about as far off as the measured ones are large. Against 19 etch rates of Si, Ge and their compounds, each taken as one site's barrier, it's 27 kJ/mol (30%) off, and orders only 16 of 21 clear pairs rightly, so it doesn't predict selectivities. Its 22 activation energies are 30 kJ/mol (51%) too low on average. No molecule tested an oxidation, fluoride's attack on Si, or any bond of Si or Ge but Si–O, and nothing tested HfO₂, ZrO₂, a low-k film or any III–V compound but AlN. For Si–O bonds, ωB97M-V's barriers are 13 kJ/mol (19%) too high on average for four methylsiloxanes with H₃O⁺ and OH⁻, but 30 (30%) too low against six etch rates of silica. In our own tests, three new searches in place of the one, with an earlier and less thorough way of following them up, moved 102 barriers by 4 kJ/mol (6%) on average, 13 of them by over 10, and by at most 26. Converging and vibrating the structures again in a triple-zeta basis on every atom moved 21 smaller cases' barriers by 1.2 kJ/mol (1.4%) on average, and by at most 4. The forces leave out the grid's response. Adding it, on a finer grid, moved 34 structures' free energies by 0.3 kJ/mol on average (0.4% of a typical barrier), and by at most 3.", "separate_reactants": {"about": "The zero of every level is the cluster alone at 1 mol/L, and the etchant together with its waters at 1 mol/L, each in the continuum. That leaves out the coming together of HF₂⁻ and NH₄⁺ from a dilute bath, whose free energy is +11 kJ/mol by ωB97M-V at 1 mol/L, from three waters round each.", "cluster": {"centre": "Si6", "centre's_charge": 1.94, "centre's_neighbours": [{"atoms": "Si6–O5", "group": "O(B), which leaves", "length_ang": 1.614, "bond_order": 0.78, "charge": -0.95, "hydrogen_bonds_accepted": 0}, {"atoms": "Si6–O7", "group": "OH", "length_ang": 1.648, "bond_order": 0.73, "charge": -0.95, "hydrogen_bonds_accepted": 0, "angle_from_the_leaving_atom": 108}, {"atoms": "Si6–O8", "group": "OH", "length_ang": 1.643, "bond_order": 0.74, "charge": -0.92, "hydrogen_bonds_accepted": 0, "angle_from_the_leaving_atom": 112}, {"atoms": "Si6–O9", "group": "OH", "length_ang": 1.647, "bond_order": 0.72, "charge": -0.92, "hydrogen_bonds_accepted": 0, "angle_from_the_leaving_atom": 114}], "highest_filled_eV": -10.25, "lowest_empty_eV": 0.654}, "etchant_with_its_waters": {"molecules": "HF₂⁻ + NH₄⁺ + 3 H₂O", "highest_filled_eV": -11.541}}, "mechanism": "associative: the centre takes a new group, and the bond breaks afterwards", "lowest_path_found": [{"point": "the reactants' complex", "molecules": "BSiH₇O₇ + 2 F⁻ + NH₄⁺ + 3 H₂O", "free_energy_at_25_C_kJ_per_mol": {"ωB97M-V": 4.2, "PBE0-D3(BJ)": -4.6, "r²SCAN-D4": -11.8, "LC-ωPBE-D3(BJ)": 4.8, "ωB97M-V in C-PCM": -7.7}, "energy_without_thermal_terms_by_ωB97M-V_kJ_per_mol": -77.8, "centre": "Si6", "centre's_charge": 1.92, "centre's_neighbours": [{"atoms": "Si6–O5", "group": "O(B), which leaves", "length_ang": 1.613, "bond_order": 0.75, "charge": -0.9, "hydrogen_bonds_accepted": 0}, {"atoms": "Si6–O7", "group": "OH", "length_ang": 1.655, "bond_order": 0.7, "charge": -0.92, "hydrogen_bonds_accepted": 1, "angle_from_the_leaving_atom": 111}, {"atoms": "Si6–O8", "group": "OH", "length_ang": 1.633, "bond_order": 0.77, "charge": -0.94, "hydrogen_bonds_accepted": 0, "angle_from_the_leaving_atom": 113}, {"atoms": "Si6–O9", "group": "OH", "length_ang": 1.634, "bond_order": 0.77, "charge": -0.96, "hydrogen_bonds_accepted": 0, "angle_from_the_leaving_atom": 109}]}, {"point": "saddle 1", "what": "Between the two ends of its descents, Si6–F10 forms.", "unstable_mode_per_cm": "203i", "that_mode_mostly_changes": ["Si6–F10"], "free_energy_at_25_C_kJ_per_mol": {"ωB97M-V": 43.3, "PBE0-D3(BJ)": 44.8, "r²SCAN-D4": 35.2, "LC-ωPBE-D3(BJ)": 49.9, "ωB97M-V in C-PCM": 34.3}, "energy_without_thermal_terms_by_ωB97M-V_kJ_per_mol": -41.6, "centre": "Si6", "centre's_charge": 1.91, "centre's_neighbours": [{"atoms": "Si6–O5", "group": "O(B), which leaves", "length_ang": 1.617, "bond_order": 0.74, "charge": -0.9, "hydrogen_bonds_accepted": 0}, {"atoms": "Si6–O7", "group": "OH", "length_ang": 1.666, "bond_order": 0.7, "charge": -0.89, "hydrogen_bonds_accepted": 1, "angle_from_the_leaving_atom": 117}, {"atoms": "Si6–O8", "group": "OH", "length_ang": 1.653, "bond_order": 0.74, "charge": -0.92, "hydrogen_bonds_accepted": 0, "angle_from_the_leaving_atom": 118}, {"atoms": "Si6–O9", "group": "OH", "length_ang": 1.695, "bond_order": 0.62, "charge": -0.89, "hydrogen_bonds_accepted": 2, "angle_from_the_leaving_atom": 100}, {"atoms": "Si6–F10", "group": "F", "length_ang": 2.256, "bond_order": 0.2, "charge": -0.73, "hydrogen_bonds_accepted": 1, "angle_from_the_leaving_atom": 84}]}, {"point": "intermediate 1", "what": "an adduct", "molecules": "BSiH₇O₇F⁻ + F⁻ + NH₄⁺ + 3 H₂O", "free_energy_at_25_C_kJ_per_mol": {"ωB97M-V": 28.2, "PBE0-D3(BJ)": 30.0, "r²SCAN-D4": 19.1, "LC-ωPBE-D3(BJ)": 34.9, "ωB97M-V in C-PCM": 20.2}, "energy_without_thermal_terms_by_ωB97M-V_kJ_per_mol": -62.0, "centre": "Si6", "centre's_charge": 1.89, "centre's_neighbours": [{"atoms": "Si6–O5", "group": "O(B), which leaves", "length_ang": 1.643, "bond_order": 0.7, "charge": -0.91, "hydrogen_bonds_accepted": 0}, {"atoms": "Si6–O7", "group": "OH", "length_ang": 1.698, "bond_order": 0.66, "charge": -0.89, "hydrogen_bonds_accepted": 1, "angle_from_the_leaving_atom": 120}, {"atoms": "Si6–O8", "group": "OH", "length_ang": 1.683, "bond_order": 0.7, "charge": -0.93, "hydrogen_bonds_accepted": 0, "angle_from_the_leaving_atom": 121}, {"atoms": "Si6–O9", "group": "OH", "length_ang": 1.76, "bond_order": 0.54, "charge": -0.88, "hydrogen_bonds_accepted": 2, "angle_from_the_leaving_atom": 94}, {"atoms": "Si6–F10", "group": "F", "length_ang": 1.805, "bond_order": 0.42, "charge": -0.65, "hydrogen_bonds_accepted": 1, "angle_from_the_leaving_atom": 88}]}, {"point": "saddle 2", "what": "Between the two ends of its descents, H25 moves from O13 to O5.", "unstable_mode_per_cm": "388i", "that_mode_mostly_changes": ["O5–H25", "O13–H25"], "free_energy_at_25_C_kJ_per_mol": {"ωB97M-V": 46.5, "PBE0-D3(BJ)": 42.2, "r²SCAN-D4": 31.7, "LC-ωPBE-D3(BJ)": 46.5, "ωB97M-V in C-PCM": 33.6}, "energy_without_thermal_terms_by_ωB97M-V_kJ_per_mol": -30.6, "centre": "Si6", "centre's_charge": 1.9, "centre's_neighbours": [{"atoms": "Si6–O5", "group": "O(B), which leaves", "length_ang": 1.763, "bond_order": 0.52, "charge": -0.83, "hydrogen_bonds_accepted": 1}, {"atoms": "Si6–O7", "group": "OH", "length_ang": 1.695, "bond_order": 0.66, "charge": -0.89, "hydrogen_bonds_accepted": 1, "angle_from_the_leaving_atom": 89}, {"atoms": "Si6–O8", "group": "OH", "length_ang": 1.694, "bond_order": 0.66, "charge": -0.89, "hydrogen_bonds_accepted": 1, "angle_from_the_leaving_atom": 89}, {"atoms": "Si6–O9", "group": "OH", "length_ang": 1.665, "bond_order": 0.73, "charge": -0.95, "hydrogen_bonds_accepted": 0, "angle_from_the_leaving_atom": 96}, {"atoms": "Si6–F10", "group": "F", "length_ang": 1.762, "bond_order": 0.46, "charge": -0.67, "hydrogen_bonds_accepted": 0, "angle_from_the_leaving_atom": 176}], "other_changing_bonds": [{"atoms": "O5–H25", "length_ang": 1.318, "bond_order": 0.31}, {"atoms": "O13–H25", "length_ang": 1.127, "bond_order": 0.51}]}, {"point": "intermediate 2", "what": "an adduct", "molecules": "BSiH₇O₇F⁻ + F⁻ + NH₄⁺ + 3 H₂O", "free_energy_at_25_C_kJ_per_mol": {"ωB97M-V": 14.9, "PBE0-D3(BJ)": 19.4, "r²SCAN-D4": 8.9, "LC-ωPBE-D3(BJ)": 22.0, "ωB97M-V in C-PCM": 8.0}, "energy_without_thermal_terms_by_ωB97M-V_kJ_per_mol": -68.1, "centre": "Si6", "centre's_charge": 1.91, "centre's_neighbours": [{"atoms": "Si6–O5", "group": "OH(B), which leaves", "length_ang": 2.047, "bond_order": 0.31, "charge": -0.73, "hydrogen_bonds_accepted": 0}, {"atoms": "Si6–O7", "group": "OH", "length_ang": 1.652, "bond_order": 0.74, "charge": -0.94, "hydrogen_bonds_accepted": 0, "angle_from_the_leaving_atom": 89}, {"atoms": "Si6–O8", "group": "OH", "length_ang": 1.656, "bond_order": 0.73, "charge": -0.94, "hydrogen_bonds_accepted": 0, "angle_from_the_leaving_atom": 86}, {"atoms": "Si6–O9", "group": "OH", "length_ang": 1.663, "bond_order": 0.71, "charge": -0.93, "hydrogen_bonds_accepted": 1, "angle_from_the_leaving_atom": 86}, {"atoms": "Si6–F10", "group": "F", "length_ang": 1.681, "bond_order": 0.52, "charge": -0.65, "hydrogen_bonds_accepted": 0, "angle_from_the_leaving_atom": 177}]}, {"point": "saddle 3", "what": "Between the two ends of its descents, Si6–O5 breaks.", "unstable_mode_per_cm": "118i", "that_mode_mostly_changes": ["O5–Si6"], "free_energy_at_25_C_kJ_per_mol": {"ωB97M-V": 14.3, "PBE0-D3(BJ)": 19.4, "r²SCAN-D4": 6.5, "LC-ωPBE-D3(BJ)": 24.2, "ωB97M-V in C-PCM": 6.9}, "energy_without_thermal_terms_by_ωB97M-V_kJ_per_mol": -61.9, "note": "By ωB97M-V, with the thermal terms, it lies under a neighbouring minimum, and so is no barrier from that side.", "centre": "Si6", "centre's_charge": 1.95, "centre's_neighbours": [{"atoms": "Si6–O5", "group": "OH(B), which leaves", "length_ang": 2.579, "bond_order": 0.11, "charge": -0.77, "hydrogen_bonds_accepted": 0}, {"atoms": "Si6–O7", "group": "OH", "length_ang": 1.63, "bond_order": 0.77, "charge": -0.94, "hydrogen_bonds_accepted": 0, "angle_from_the_leaving_atom": 81}, {"atoms": "Si6–O8", "group": "OH", "length_ang": 1.628, "bond_order": 0.78, "charge": -0.95, "hydrogen_bonds_accepted": 0, "angle_from_the_leaving_atom": 81}, {"atoms": "Si6–O9", "group": "OH", "length_ang": 1.636, "bond_order": 0.75, "charge": -0.93, "hydrogen_bonds_accepted": 1, "angle_from_the_leaving_atom": 78}, {"atoms": "Si6–F10", "group": "F", "length_ang": 1.634, "bond_order": 0.57, "charge": -0.62, "hydrogen_bonds_accepted": 0, "angle_from_the_leaving_atom": 178}]}, {"point": "the products' complex", "molecules": "BH₄O₄⁻ + SiH₃O₃F + F⁻ + NH₄⁺ + 3 H₂O", "free_energy_at_25_C_kJ_per_mol": {"ωB97M-V": -2.1, "PBE0-D3(BJ)": -11.6, "r²SCAN-D4": -15.6, "LC-ωPBE-D3(BJ)": 0.0, "ωB97M-V in C-PCM": -11.7}, "energy_without_thermal_terms_by_ωB97M-V_kJ_per_mol": -76.0, "centre": "Si6", "centre's_charge": 1.98, "centre's_neighbours": [{"atoms": "Si6–O5", "group": "OH(B), which leaves", "length_ang": 4.428, "bond_order": 0, "charge": -0.76, "hydrogen_bonds_accepted": 2}, {"atoms": "Si6–O7", "group": "OH", "length_ang": 1.615, "bond_order": 0.81, "charge": -0.96, "hydrogen_bonds_accepted": 0}, {"atoms": "Si6–O8", "group": "OH", "length_ang": 1.623, "bond_order": 0.77, "charge": -0.93, "hydrogen_bonds_accepted": 1}, {"atoms": "Si6–O9", "group": "OH", "length_ang": 1.625, "bond_order": 0.76, "charge": -0.93, "hydrogen_bonds_accepted": 1}, {"atoms": "Si6–F10", "group": "F", "length_ang": 1.618, "bond_order": 0.61, "charge": -0.6, "hydrogen_bonds_accepted": 0}]}], "barrier": {"at_25_C_kJ_per_mol": {"ωB97M-V": 46.5, "PBE0-D3(BJ)": 49.4, "r²SCAN-D4": 47.0, "LC-ωPBE-D3(BJ)": 49.9, "ωB97M-V in C-PCM": 42.0}, "range_over_the_methods_kJ_per_mol": 7.9, "that_range_as_percent_of_ωB97M-V's_barrier": 17, "by_ωB97M-V_it_runs": "from the separate reactants to saddle 2", "its_parts_by_ωB97M-V_kJ_per_mol": {"energy_in_a_vacuum": -82.4, "the_continuum": 51.8, "zero_point_energy": 13.7, "thermal_enthalpy": -7.9, "minus_T_times_entropy": 71.4}, "the_same_rise_by_the_structures'_B3LYP-D4_kJ_per_mol": 43.4}, "rates": [{"celsius": 25, "barrier_by_ωB97M-V_kJ_per_mol": 46.5, "log10_of_the_rate_per_second_with_1_mol_per_L_of_etchant_with_its_parts_together": {"ωB97M-V": 4.6, "PBE0-D3(BJ)": 4.1, "r²SCAN-D4": 4.6, "LC-ωPBE-D3(BJ)": 4.0, "ωB97M-V in C-PCM": 5.4}}, {"celsius": 80, "barrier_by_ωB97M-V_kJ_per_mol": 59.6, "log10_of_the_rate_per_second_with_1_mol_per_L_of_etchant_with_its_parts_together": {"ωB97M-V": 4.1, "PBE0-D3(BJ)": 4.4, "r²SCAN-D4": 5.8, "LC-ωPBE-D3(BJ)": 3.6, "ωB97M-V in C-PCM": 5.9}}], "net_reaction": {"about": "That bond's reaction with the neutral reagent, between separate molecules in the continuum with no explicit water, each at 1 mol/L but for water, which is pure. Against eight measured equilibria, ωB97M-V's net reactions are 28 kJ/mol (109%) too favourable for the four in which HF replaces a borate's OH, and 6 (47%) off on average for the rest. Against the NBS tables (Wagman et al., J. Phys. Chem. Ref. Data 11, Suppl. 2, 1982), ωB97M-V in SMD hydrates a lone HF 14 kJ/mol (43%) too weakly, and a water 4 kJ/mol (16%) too strongly, which by itself makes the side with HF too high.", "smiles": "F + O[B-](O)(O)O[Si](O)(O)O >> O[B-](O)(O)O + O[Si](O)(O)F", "free_energy_at_25_C_kJ_per_mol": {"ωB97M-V": -22.9, "PBE0-D3(BJ)": -22.2, "r²SCAN-D4": -24.3, "LC-ωPBE-D3(BJ)": -22.4, "CCSD(T)": -24.1, "ωB97M-V in C-PCM": -12.1}, "energy_without_thermal_terms_by_ωB97M-V_kJ_per_mol": -8.0}, "starts_in_the_search": 10539, "series": ["Si(OH)₃ bound to a glass's dopant through O, in which what changes is the group that leaves", "Si(OH)₃–OB(OH)₃⁻ with each etchant"], "structures_ang": {"the separate cluster": ["O 0.660 1.248 1.490", "B -0.306 0.171 1.247", "O -1.545 0.783 0.691", "O -0.539 -0.553 2.501", "O 0.184 -0.794 0.209", "Si 0.475 -0.448 -1.340", "O -0.612 0.690 -1.827", "O 0.408 -1.780 -2.300", "O 2.016 0.052 -1.638", "H 1.458 0.896 1.908", "H -1.823 1.538 1.226", "H -1.114 -1.315 2.348", "H -1.157 0.959 -1.045", "H -0.431 -2.262 -2.340", "H 2.328 0.815 -1.130"], "the reactants' complex": ["O 2.514 -0.308 -0.792", "B 1.070 -0.457 -0.946", "O 0.703 -1.762 -0.155", "O 0.603 -0.654 -2.307", "O 0.384 0.681 -0.407", "Si 0.101 1.559 0.916", "O -0.294 0.591 2.199", "O 1.406 2.416 1.395", "O -1.118 2.599 0.600", "F -3.162 1.318 -0.213", "F -1.653 -2.395 -0.041", "N -2.259 -0.535 -1.908", "O 1.383 -1.554 2.405", "O -2.647 -0.552 1.606", "O 3.551 2.092 -0.210", "H 3.013 -1.000 -1.248", "H 1.042 -1.749 0.788", "H 0.960 -1.459 -2.708", "H -1.177 0.133 2.091", "H 2.212 2.379 0.817", "H -1.959 2.160 0.259", "H -0.310 -2.025 -0.117", "H -2.888 -0.720 -2.693", "H -2.609 0.280 -1.335", "H -2.199 -1.365 -1.274", "H -1.294 -0.375 -2.252", "H 0.829 -0.739 2.494", "H 2.294 -1.262 2.559", "H -2.319 -1.294 1.038", "H -2.947 0.135 0.958", "H 3.238 1.201 -0.523", "H 3.530 2.660 -0.995"], "saddle 1": ["O 2.428 1.241 -1.035", "B 1.478 0.163 -0.938", "O 1.917 -0.701 0.335", "O 1.555 -0.737 -2.074", "O 0.102 0.549 -0.735", "Si -0.690 1.786 -0.059", "O -1.550 1.470 1.332", "O -1.298 2.962 -1.050", "O 0.605 2.640 0.625", "F -2.517 0.738 -0.866", "F 0.141 -2.179 1.188", "N -1.877 -1.826 -0.584", "O -0.355 -0.380 3.079", "O -0.369 -2.417 -2.958", "O 1.984 0.979 2.420", "H 2.148 1.972 -0.458", "H 2.080 -0.101 1.119", "H 2.469 -0.980 -2.278", "H -2.398 1.057 1.096", "H -2.101 2.644 -1.492", "H 0.417 3.528 0.958", "H 1.176 -1.355 0.653", "H -2.698 -2.401 -0.378", "H -1.157 -1.946 0.169", "H -1.447 -2.137 -1.479", "H -2.154 -0.810 -0.678", "H -0.844 0.287 2.551", "H -0.195 -1.111 2.429", "H 0.003 -3.311 -2.962", "H 0.371 -1.832 -2.649", "H 1.565 1.694 1.890", "H 1.212 0.515 2.826"], "intermediate 1": ["O 2.372 1.268 -1.040", "B 1.451 0.164 -0.966", "O 1.910 -0.700 0.322", "O 1.586 -0.744 -2.096", "O 0.070 0.495 -0.786", "Si -0.828 1.705 -0.132", "O -1.536 1.494 1.397", "O -1.222 3.077 -1.021", "O 0.561 2.516 0.583", "F -2.295 0.906 -0.815", "F 0.138 -2.213 1.180", "N -1.846 -1.861 -0.573", "O -0.375 -0.414 3.073", "O -0.338 -2.446 -2.915", "O 1.938 1.002 2.380", "H 2.009 1.985 -0.485", "H 2.051 -0.091 1.105", "H 2.510 -0.967 -2.274", "H -2.434 1.136 1.336", "H -2.030 2.969 -1.543", "H 0.374 3.409 0.904", "H 1.184 -1.360 0.633", "H -2.683 -2.418 -0.381", "H -1.126 -1.999 0.185", "H -1.414 -2.159 -1.474", "H -2.091 -0.856 -0.644", "H -0.830 0.274 2.536", "H -0.208 -1.140 2.421", "H 0.030 -3.342 -2.903", "H 0.409 -1.856 -2.630", "H 1.460 1.655 1.806", "H 1.204 0.513 2.819"], "saddle 2": ["O -0.867 2.400 0.785", "B -0.821 1.192 -0.068", "O -0.291 1.519 -1.408", "O -2.216 0.660 -0.146", "O 0.031 0.122 0.473", "Si 0.871 -0.212 1.987", "O 0.037 -1.682 2.105", "O 2.348 -0.178 1.156", "O 0.315 1.138 2.787", "F 1.756 -0.651 3.446", "F 1.850 -1.540 -2.677", "N 2.382 0.777 -1.470", "O 0.064 -1.774 -1.071", "O -2.689 -1.354 1.696", "O -2.417 -1.310 -1.980", "H -0.176 3.022 0.517", "H -0.815 2.207 -1.841", "H -2.855 1.376 -0.269", "H 0.304 -2.195 2.882", "H 3.108 -0.367 1.723", "H -0.203 1.725 2.186", "H 1.459 1.260 -1.535", "H 3.142 1.378 -1.796", "H 2.315 -0.104 -2.042", "H 0.077 -0.898 -0.361", "H 2.518 0.503 -0.473", "H -0.820 -1.711 -1.528", "H 0.833 -1.680 -1.799", "H -2.619 -0.611 1.055", "H -1.747 -1.553 1.893", "H -2.430 -0.532 -1.358", "H -2.445 -0.927 -2.869"], "intermediate 2": ["O -0.509 2.546 0.604", "B -0.622 1.390 -0.294", "O 0.191 1.668 -1.504", "O -2.014 1.045 -0.603", "O -0.022 0.195 0.361", "Si 1.001 -0.133 2.102", "O -0.445 -0.414 2.848", "O 1.751 -1.377 1.305", "O 1.538 1.433 1.958", "F 1.905 -0.394 3.496", "F 0.310 -2.122 -0.818", "N 1.012 -0.615 -2.876", "O 2.857 1.705 -0.644", "O -1.920 -3.060 0.188", "O -2.798 -0.692 1.385", "H -1.223 2.546 1.257", "H -0.128 2.447 -1.982", "H -2.505 1.794 -0.968", "H -1.255 -0.449 2.287", "H 1.338 -1.702 0.473", "H 0.893 2.010 1.479", "H 0.703 0.313 -2.495", "H 0.524 -0.820 -3.753", "H 0.775 -1.339 -2.143", "H -0.079 -0.626 -0.181", "H 2.022 -0.602 -3.049", "H 2.661 1.591 0.306", "H 1.957 1.736 -1.040", "H -1.686 -3.725 0.852", "H -1.054 -2.761 -0.197", "H -2.551 -1.555 0.977", "H -2.629 -0.034 0.669"], "saddle 3": ["O -0.433 2.581 0.549", "B -0.725 1.483 -0.416", "O 0.161 1.690 -1.603", "O -2.151 1.442 -0.771", "O -0.366 0.226 0.216", "Si 1.086 -0.221 2.300", "O -0.380 -0.512 2.952", "O 1.692 -1.358 1.306", "O 1.447 1.343 1.979", "F 2.043 -0.456 3.603", "F 0.402 -2.168 -0.805", "N 1.052 -0.629 -2.859", "O 2.773 1.630 -0.612", "O -1.807 -3.109 0.238", "O -2.729 -0.813 1.490", "H -1.178 2.697 1.156", "H -0.067 2.492 -2.093", "H -2.456 2.285 -1.135", "H -1.181 -0.570 2.376", "H 1.204 -1.645 0.487", "H 0.755 1.858 1.471", "H 0.705 0.300 -2.512", "H 0.579 -0.880 -3.733", "H 0.841 -1.345 -2.109", "H -0.327 -0.552 -0.364", "H 2.062 -0.581 -3.027", "H 2.557 1.506 0.332", "H 1.883 1.691 -1.028", "H -1.556 -3.788 0.883", "H -0.950 -2.802 -0.163", "H -2.460 -1.660 1.057", "H -2.477 -0.137 0.835"], "the products' complex": ["O 1.604 -1.540 1.257", "B 2.322 -0.628 0.324", "O 2.178 0.700 0.962", "O 3.711 -1.036 0.131", "O 1.689 -0.584 -1.017", "Si -1.333 0.501 2.032", "O -2.727 0.851 1.296", "O -0.151 1.555 1.678", "O -0.862 -1.034 1.785", "F -1.683 0.651 3.604", "F -2.581 1.296 -1.175", "N -1.043 -0.802 -1.750", "O -2.121 -2.768 0.075", "O -0.638 3.015 -0.720", "O 1.482 1.934 -2.197", "H 1.693 -2.460 0.971", "H 2.567 1.387 0.402", "H 4.152 -1.158 0.983", "H -2.712 1.027 0.295", "H 0.768 1.209 1.413", "H 0.117 -1.241 1.585", "H -1.036 -1.018 -2.751", "H 2.090 -1.238 -1.608", "H -1.623 0.064 -1.578", "H -0.059 -0.671 -1.423", "H -1.470 -1.592 -1.228", "H -1.761 -2.183 0.783", "H -3.084 -2.722 0.174", "H -0.412 2.668 0.168", "H -1.402 2.439 -0.983", "H 1.589 1.042 -1.797", "H 0.738 2.336 -1.692"]}, "run_times": ["search by a learned potential (OrbMol-v2) plus a model of solvation (32 atoms): 908 s on 32 vCPUs (AMD EPYC).", "convergence of saddles, with the descents to their ends, by B3LYP-D4 in C-PCM water, in PySCF, 3 runs (32 atoms): 841 to 970 s each on 16 vCPUs (AMD EPYC, Intel Xeon).", "relaxation of the lowest candidates by B3LYP-D4 in C-PCM water, in PySCF, 4 runs (32 atoms): 437 to 776 s each on 16 vCPUs (AMD EPYC, Intel Xeon).", "vibrations by B3LYP-D4 in C-PCM water, in PySCF, 7 runs (32 atoms): 806 to 1,144 s each on 32 vCPUs (AMD EPYC, Intel Xeon).", "search by a learned potential (OrbMol-v2) plus a model of solvation, 2 runs (15 to 17 atoms): 170 to 483 s each on 16 vCPUs (AMD EPYC).", "relaxation of the lowest candidates by B3LYP-D4 in C-PCM water, in PySCF, 5 runs (2 to 17 atoms): 12 to 198 s each on 4 vCPUs (AMD EPYC, Intel Xeon).", "vibrations by B3LYP-D4 in C-PCM water, in PySCF, 2 runs (15 to 17 atoms): 161 to 179 s each on 16 vCPUs (AMD EPYC).", "search by a learned potential (OrbMol-v2) plus a model of solvation, 3 runs (2 to 9 atoms): 11 to 204 s each on 4 vCPUs (AMD EPYC).", "vibrations by B3LYP-D4 in C-PCM water, in PySCF, 3 runs (2 to 9 atoms): 7 to 102 s each on 4 vCPUs (AMD EPYC).", "def2-TZVPD single points in PySCF, in four functionals in SMD water, and in ωB97M-V also in C-PCM and a vacuum, 7 runs (32 atoms): 839 to 1,187 s each on 8 vCPUs (AMD EPYC, Intel Xeon).", "def2-TZVPD single points in PySCF, in four functionals in SMD water, and in ωB97M-V also in C-PCM and a vacuum, 5 runs (2 to 17 atoms): 11 to 300 s each on 4 vCPUs (AMD EPYC)."]}